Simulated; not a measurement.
{"formula": "SrRh2Si2", "space_group": "Fddd", "property": "relaxed structure and formation energy", "method": {"name": "r²SCAN", "program": "dft", "known_error": "On alloys and other crystals with few anions or none in our tests, it missed measured formation enthalpies by 0.05 eV per atom and volumes by 1.5% on average. Its competing phases and elements may have used any of our builds. Put on one zero, their energies agreed within 0.13 meV per atom in nine of ten, but about one magnetic run in fifty ended in another state."}, "notes": ["A learned potential took the relaxation's first steps, and DFT finished it. No distortion of lower symmetry was looked for, except any that an order of spins or orbitals brings, so the crystal may be unstable against one.", "The hull is built from a list of measured and predicted phases of these elements, in the same method. Most of those were relaxed by a learned potential and then loosely by DFT, which in a few left the potential's cell as it was.", "In our tests the cohesive energies of 22 transition metals missed by 0.4 eV per atom on average, and a compound carries its elements' errors in proportion.", "The states at the Fermi level are averaged over about 0.1 eV.", "The formation energy is relative to fcc Sr (ferromagnetic in r²SCAN, unlike the real metal; the moments lower that metal by about 8 meV per Sr atom), fcc Rh and diamond Si."], "values": {"formation_energy_eV_per_atom": -0.953, "energy_above_hull_meV_per_atom": 30, "cohesive_energy_eV_per_atom": 5.36, "band_gap_eV": 0.0, "states_at_fermi_level_per_eV_per_atom": 0.33, "unenhanced_sommerfeld_coefficient_mJ_per_K2_per_mol_of_atoms": 0.78, "density_g_per_cm3": 6.05, "volume_Å3_per_atom": 19.19, "magnetic_order": "none", "dimensions_of_bonding": 3, "is_polar": false, "nearest_neighbours_Å": {"Rh–Si": 2.33, "Sr–Si": 3.23}, "neighbours": {"Sr": "10 Si (2 at 3.23, 4 at 3.53 and 4 at 3.55 Å) and 8 Rh (4 at 3.37 and 4 at 3.38 Å)", "Rh": "4 Si (2 at 2.33 and 2 at 2.37 Å), 3 Rh (2 at 2.95 and 1 at 3.01 Å) and 4 Sr (2 at 3.37 and 2 at 3.38 Å)", "Si": "4 Rh (2 at 2.33 and 2 at 2.37 Å), 5 Sr (1 at 3.23, 2 at 3.53 and 2 at 3.55 Å) and 2 Si at 3.33 Å"}, "lowest_mixture_of_other_formulas": [{"formula": "SrRh3Si2", "space_group": "Imma", "share_of_atoms": 0.6, "formation_energy_eV_per_atom": -0.954, "structure_is_from": "our own calculations"}, {"formula": "SrRhSi2", "space_group": "P2_1/m", "share_of_atoms": 0.4, "formation_energy_eV_per_atom": -0.755, "structure_is_from": "Alexandria"}], "energy_above_that_mixture_meV_per_atom": -78}, "structure": {"origin_choice": 2, "cell": {"a": 6.043, "b": 10.112, "c": 12.563}, "sites": [["Sr", "8a", 0.125, 0.125, 0.125], ["Rh", "16g", 0.125, 0.125, 0.5051], ["Si", "16f", 0.125, 0.444, 0.125]], "relaxed_in": "r²SCAN", "before_relaxation": {"source": "a calculated one from the Alexandria database", "space_group": "Fddd", "origin_choice": 2, "cell": {"a": 6.04, "b": 10.181, "c": 12.695}, "sites": [["Sr", "8a", 0.125, 0.125, 0.125], ["Rh", "16g", 0.125, 0.125, 0.506], ["Si", "16f", 0.125, 0.4429, 0.125]]}}, "notes_on_the_results": {"notes": ["The crystal lies 30 meV per atom above another structure of this formula, one built by analogy with a form of SrRh₂Ge₂, in space group I4/mmm. That structure has a formation energy of −0.983 eV per atom and 18.0 Å³ per atom, and is listed with 5 atoms in its primitive cell. On its own mesh of k-points, that structure's gap is zero in r²SCAN.", "No lower state came from starting with parallel spins."]}, "run_times": {"relaxation_and_ground_state": ["The learned potential PET-MAD, first guess at the structure, which DFT may not use (10 atoms): 13 s on 4 vCPUs (Intel Xeon).", "r²SCAN single point, 5 runs (10 atoms): from 9 s (192 k-points, light settings) to 27 s (525 k-points) on 4 vCPUs (AMD EPYC), summing to 97 s.", "r²SCAN relaxation (10 atoms, 245 k-points, 5 steps): 7 s on 16 vCPUs (AMD EPYC).", "r²SCAN single point with band energies (10 atoms, 240 k-points, bands at 223 k-points): 16 s on 16 vCPUs (AMD EPYC).", "Together these used 13 vCPU-minutes."]}}